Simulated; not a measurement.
{"reaction": "ZnEt2 + H2S → ZnEt(SH) + C2H6", "what": "Exchange of Et in diethylzinc (DEZ) with H2S, in the gas", "ligands": {"Et": "ethyl", "SH": "sulfanyl"}, "about": "Each species is calculated as one uncharged molecule in vacuum, in its lowest form found, whatever its form in a real solid, liquid or vapour. Molecules are chosen to fill series, and some have never been made.", "series": ["Exchange of X in ZnX2 with H2S, in the gas", "Exchange of Et in ZnEt2 with a co-reactant, in the gas"], "method": {"program": "The DFT code, in Gaussian basis sets, with all electrons and scalar relativity (X2C).", "structures": "Shapes, conformers and spins were searched with the learned potential OrbMol-v2. The lowest few of each spin were then relaxed in PBE0-D3(BJ), which also gave the harmonic vibrations. That used x2c-TZVPPall on C and H, and the energies' basis on other atoms.", "energies": "Single points on those structures, each with a search for lower electronic states, in x2c-TZVPPall (quadruple zeta from K on) with added diffuse functions, and with no counterpoise correction. Open shells are unrestricted, and so is a singlet where that lowers it. Each species has the spin that is lowest in ωB97M-V, which is the main method. ωB97M(2) is a double hybrid.", "CCSD(T)": "On restricted Hartree–Fock orbitals, in x2c-TZVPPall, plus MP2's change on going to x2c-QZVPPall with added diffuse functions. Hf to Hg instead have cc-pwCVTZ-PP and cc-pwCVQZ-PP, with core potentials. The valence is correlated, with any shells just under it, and the rest is frozen. It isn't extrapolated to a complete basis.", "thermal_terms": "An ideal gas at 1 bar, of rigid rotors with PBE0-D3(BJ)'s unscaled harmonic vibrations. The entropy of modes under about 100 cm⁻¹ is damped by Grimme's formula. Only one conformer counts, so entropies and free energies of floppy molecules are rough. All the methods share these terms, and the spin–orbit shift.", "charges_and_bond_orders": "Intrinsic charges and spin populations come from the DFT code's own form of intrinsic atomic orbitals, and bond orders are Wiberg–Mayer indices in similar orbitals.", "spin_orbit_coupling": "Only degenerate radicals' first-order lowering is counted, from their PBE0 orbitals, or for a free atom from the DFT code's built-in PBE atom."}, "check_against_measurements": "This reaction counts as unchecked, as the check had too few cases like it. On 30 measured exchange enthalpies (nearly all the mean, per ligand, of replacing all of a centre's halides, methyls or hydrides with HF or water), ωB97M-V is off by a mean of 5 kJ/mol (11%), and passes the marks that were set beforehand.", "check_of_the_search": "Of 139 random reactions that were searched again, with 2.5 times the effort and other random starts, 0 of 263 species and 2 of 32 saddles came out over 4 kJ/mol lower. The largest fall in a barrier was 41 kJ/mol (13%). The reaction enthalpies moved by a mean of 0.1 kJ/mol (0.04%). That leaves out 1 whose repeat hadn't ended.", "products_less_reactants": {"enthalpy_at_298_K_kJ_per_mol": {"ωB97M-V": -122.9, "PBE0-D3(BJ)": -126.1, "r²SCAN-D4": -126.8, "ωB97M(2)": -122.4, "CCSD(T)": -118.0}, "agreement": "The 5 values agree on its sign. They span 9 kJ/mol, or 7% of ωB97M-V's.", "its_parts_kJ_per_mol": {"ωB97M-V electronic energy": -132.5, "spin–orbit shift": 0.0, "PBE0-D3(BJ) zero-point energy": 11.0, "heating to 298 K": -1.5}, "PBE0-D3(BJ)_entropy_at_298_K_J_per_mol_K": 3, "ωB97M-V_Gibbs_energy_at_1_bar_kJ_per_mol": {"298 K": -124, "500 K": -124, "700 K": -124}, "D3(BJ)_dispersion's_part_of_PBE0's_value_kJ_per_mol": 1.3}, "barrier": {"path": "One step, in the reactant's spin, in which one molecule of the co-reactant binds to the centre, and passes a hydrogen to the leaving ligand's donor atom. No other mechanism was searched, and one may be faster. Any complex of the two reactants isn't calculated here. Where a Lewis acid meets a base such as NH3 or H2O, the barrier from their complex can be higher by 100 kJ/mol or more.", "search": "It's the lowest found in 24 tries with the learned potential OrbMol-v2, refined in PBE0-D3(BJ). Only the potential's own saddle, which lies close by, was followed downhill to both sides.", "check_against_measurements": "This kind of step is unchecked, as the check had no such case. A check on 9 measured activation energies (of β-hydride elimination from alkyls of B, Al and Ga, and of the decay of SiH4, Si2H6 and GeH4) missed its marks, as only 5 gave a saddle in PBE0. With ωB97M-V added for such saddles, 9 of the same cases give one, and ωB97M-V is off by a mean of 10 kJ/mol (6.3%), and most on Si2H6, whose saddle lies under its products. Its changes between like molecules are 83% off, and too few are clear for a verdict.", "from_the_separate_reactants_to_the_saddle_without_tunnelling": {"enthalpy_at_298_K_kJ_per_mol": {"ωB97M-V": 73.0, "PBE0-D3(BJ)": 51.5, "r²SCAN-D4": 45.6, "ωB97M(2)": 74.8, "CCSD(T)": 69.6}, "agreement": "The 5 values agree on its sign. They span 29 kJ/mol, or 40% of ωB97M-V's.", "its_parts_kJ_per_mol": {"ωB97M-V electronic energy": 76.5, "spin–orbit shift": 0.0, "PBE0-D3(BJ) zero-point energy": -0.7, "heating to 298 K": -2.8}, "PBE0-D3(BJ)_entropy_at_298_K_J_per_mol_K": -147, "ωB97M-V_Gibbs_energy_at_1_bar_kJ_per_mol": {"298 K": 117, "500 K": 148, "700 K": 178}, "D3(BJ)_dispersion's_part_of_PBE0's_value_kJ_per_mol": -11.9}, "saddle_in_PBE0-D3(BJ)": {"imaginary_wavenumber_cm⁻¹": 1131, "breaking": [{"bond": "S–H", "length_Å": 1.628, "order": 0.51}, {"bond": "Zn–C", "length_Å": 2.117, "order": 0.23}], "forming": [{"bond": "C–H", "length_Å": 1.521, "order": 0.38}, {"bond": "Zn–S", "length_Å": 2.545, "order": 0.16}], "moving_hydrogen's_intrinsic_charge_e": 0.11, "centre's_intrinsic_charge_e": 1.25, "atoms_Å": "Zn 0.000 0.000 0.000; C 0.260 0.344 -2.875; C -0.534 0.833 -1.669; H -0.024 0.876 -3.789; H 1.334 0.482 -2.737; H 0.102 -0.721 -3.059; H -1.606 0.671 -1.816; H -0.411 1.914 -1.542; C -1.047 -2.050 1.953; C -0.481 -0.636 1.961; H -0.252 -2.790 1.825; H -1.567 -2.294 2.882; H -1.759 -2.199 1.137; H -1.282 0.112 2.024; H 0.121 -0.459 2.858; S 2.241 -1.110 0.470; H 0.890 -0.808 1.326; H 2.757 0.078 0.825"}}, "rates": {"method": "Transition-state theory for this one path, with no tunnelling or recrossing, for a free precursor molecule in 100 Pa of the co-reactant. It's capped where the step or its reverse would outrun the collisions of hard spheres 5 Å across. Where the two bind by over about 90 kJ/mol, most of the precursor can be held as their complex, and reacts more slowly than this. It's the forward rate alone, in the high-pressure limit, so a small molecule at a reactor's pressure can be far slower, and a surface far faster. The rates aren't checked against measurements, and an error of 10 kJ/mol changes one 8-fold at 300 °C. The methods share their entropies, whose error can be tenfold too, and isn't in the spread.", "200 °C": {"log10_of_the_rate_per_s": {"ωB97M-V": -5.9, "PBE0-D3(BJ)": -3.5, "r²SCAN-D4": -2.8, "ωB97M(2)": -6.1, "CCSD(T)": -5.5}, "spread_across_methods_in_powers_of_ten": 3.2, "in_ωB97M-V": {"set_by": "the saddle", "ΔH_kJ_per_mol": 74, "log10_of_the_prefactor_of_exp(−ΔH/RT)_per_s": 2.3}}, "300 °C": {"log10_of_the_rate_per_s": {"ωB97M-V": -4.4, "PBE0-D3(BJ)": -2.5, "r²SCAN-D4": -1.9, "ωB97M(2)": -4.6, "CCSD(T)": -4.1}, "spread_across_methods_in_powers_of_ten": 2.7, "in_ωB97M-V": {"set_by": "the saddle", "ΔH_kJ_per_mol": 75, "log10_of_the_prefactor_of_exp(−ΔH/RT)_per_s": 2.4}}, "400 °C": {"log10_of_the_rate_per_s": {"ωB97M-V": -3.4, "PBE0-D3(BJ)": -1.7, "r²SCAN-D4": -1.2, "ωB97M(2)": -3.5, "CCSD(T)": -3.1}, "spread_across_methods_in_powers_of_ten": 2.3, "in_ωB97M-V": {"set_by": "the saddle", "ΔH_kJ_per_mol": 76, "log10_of_the_prefactor_of_exp(−ΔH/RT)_per_s": 2.5}}}, "species": [{"species": "ZnEt2", "name": "diethylzinc (DEZ)", "formula": "C4H10Zn", "spin": "singlet", "starts_relaxed": {"by the learned potential": 32, "by DFT, until clearly higher": 2}, "in_PBE0-D3(BJ)": {"bonds_to_the_centre": [{"ligand": "Et", "count": 2, "distances_Å": {"Zn–C": 1.941}, "bond_order": 0.54, "relaxed_force_constant_N_per_m": 216, "ligand's_intrinsic_charge_e": -0.57}], "angles_degrees": {"C–Zn–C": [179]}, "centre's_charge_e": {"intrinsic": 1.14, "Bader": 0.8}, "dipole_moment_D": 0.19, "highest_filled_level_eV": -6.54, "orbital_gap_eV": 6.18, "zero_point_energy_kJ_per_mol": 337.9, "entropy_at_298_K_J_per_mol_K": 377, "strongest_harmonic_infrared_bands_[cm⁻¹,km/mol]": [[576, 42], [637, 30], [3025, 164], [3084, 71], [3103, 85]], "atoms_Å": "Zn 0.000 0.000 0.000; C -0.057 -0.096 -2.931; C 0.087 0.854 -1.741; H -0.003 0.433 -3.888; H 0.727 -0.857 -2.943; H -1.013 -0.626 -2.916; H -0.689 1.626 -1.784; H 1.038 1.394 -1.808; C -1.222 -1.904 1.866; C -0.102 -0.873 1.731; H -1.123 -2.713 1.138; H -1.236 -2.369 2.857; H -2.208 -1.458 1.711; H -0.213 -0.099 2.498; H 0.866 -1.345 1.932"}}, {"species": "H2S", "name": "hydrogen sulfide", "formula": "H2S", "smiles": "S", "spin": "singlet"}, {"species": "ZnEt(SH)", "name": "ethyl(sulfanyl)zinc", "formula": "C2H6SZn", "spin": "singlet", "starts_relaxed": {"by the learned potential": 32, "by DFT, until clearly higher": 2}, "in_PBE0-D3(BJ)": {"bonds_to_the_centre": [{"ligand": "Et", "count": 1, "distances_Å": {"Zn–C": 1.932}, "bond_order": 0.6, "relaxed_force_constant_N_per_m": 222, "ligand's_intrinsic_charge_e": -0.51}, {"ligand": "SH", "count": 1, "distances_Å": {"Zn–S": 2.162}, "bond_order": 0.52, "relaxed_force_constant_N_per_m": 204, "ligand's_intrinsic_charge_e": -0.65}], "angles_degrees": {"C–Zn–S": [179]}, "centre's_charge_e": {"intrinsic": 1.16, "Bader": 0.82}, "dipole_moment_D": 1.98, "highest_filled_level_eV": -7.12, "orbital_gap_eV": 6.5, "zero_point_energy_kJ_per_mol": 192.6, "entropy_at_298_K_J_per_mol_K": 357, "strongest_harmonic_infrared_bands_[cm⁻¹,km/mol]": [[380, 22], [557, 23], [3033, 50], [3095, 27], [3115, 34]], "atoms_Å": "Zn 0.000 0.000 0.000; C 1.858 1.750 -1.423; C 1.346 1.386 -0.031; H 2.618 2.536 -1.377; H 2.311 0.895 -1.929; H 1.058 2.118 -2.070; H 0.925 2.267 0.464; H 2.173 1.053 0.604; S -1.521 -1.536 -0.006; H -1.041 -2.114 1.109"}}, {"species": "C2H6", "name": "ethane", "formula": "C2H6", "smiles": "CC", "spin": "singlet"}], "run_times": ["search over shapes, conformers and spins, with the learned potential OrbMol-v2, 4 runs (3 to 15 atoms): 12 to 54 s each on 4 vCPUs (AMD EPYC, Intel Xeon).", "PBE0-D3(BJ) relaxations and vibrations, in the DFT code, 4 runs (3 to 15 atoms): 8 to 128 s each on 4 vCPUs (AMD EPYC).", "single points in four functionals, with PBE0's charges and bond orders, in the DFT code, 4 runs (3 to 15 atoms): 10 to 84 s each on 4 vCPUs (AMD EPYC).", "CCSD(T) in a triple-zeta basis, and MP2 in a quadruple-zeta one, in the DFT code, 2 runs (15 to 18 atoms): 62 to 423 s each on 16 vCPUs (AMD EPYC).", "CCSD(T) in a triple-zeta basis, and MP2 in a quadruple-zeta one, in the DFT code, 2 runs (3 to 8 atoms): 7 to 8 s each on 4 vCPUs (AMD EPYC).", "CCSD(T) in a triple-zeta basis, and MP2 in a quadruple-zeta one, in the DFT code (10 atoms): 61 s on 8 vCPUs (AMD EPYC).", "search for the saddle point, with the learned potential OrbMol-v2 (18 atoms): 186 s on 4 vCPUs (Intel Xeon).", "PBE0-D3(BJ) saddle search and vibrations, in the DFT code (18 atoms): 89 s on 8 vCPUs (AMD EPYC).", "single points in four functionals, with PBE0's charges and bond orders, in the DFT code (18 atoms): 113 s on 8 vCPUs (AMD EPYC)."]}